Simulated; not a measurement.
{"formula": "Ag2O", "space_group": "Pn-3m", "property": "point defect", "of": {"defect": "O vacancy"}, "method": {"name": "r²SCAN supercell at one k-point, searched from several starting structures in PBEsol, corrected for its size, and set against HSE06's band edges", "program": "VASP 6.6.1, with our DFT code for the band edges and the permittivity, and pydefect 0.10.1 for the correction", "known_error": "Seven anion vacancies' levels were 0.6 eV from measured ones on average; formation energies were 0.5 eV off for Schottky and Frenkel pairs, nearly all in halides, and a like calculation of neutral oxygen vacancies was 0.8 eV off."}, "notes": ["The remaining notes are on the crystal's structure and ground state.", "r²SCAN puts Cu's and Ag's filled d levels too high, so such a compound's gap is typically 0.8 to 1.5 eV too narrow, and can close."], "caution": "Some of these results are doubtful; see the notes after them.", "values": {"host_band_gap_eV": 1.14, "stable_charges": [0], "further_charges_may_be_stable": true, "transition_levels": [], "formation_energy_with_fermi_level_at_valence_band_top_eV": {"0": 0.34}, "formation_energy_with_fermi_level_in_mid_gap_eV": 0.34, "growth_for_these_energies": {"chemical_potentials_from_elements_at_0_K_eV": {"O": -0.3}, "in_equilibrium_with": ["solid Ag₃O from the Materials Project"]}}, "structure": {"origin_choice": 2, "cell": {"a": 4.757}, "sites": [["Ag", "4b", 0, 0, 0], ["O", "2a", 0.25, 0.25, 0.25]], "relaxed_in": "r²SCAN", "starting_structure": "a measured one from the Crystallography Open Database"}, "ground_state": {"method": "r²SCAN", "program": "our DFT code", "energy_above_hull_meV_per_atom": 0, "magnetic_order": "none"}, "notes_on_the_results": {"notes": ["Charges from +2 to 0 were calculated, in a supercell of 48 atoms whose images lie 9.5 Å apart. There, at one mean-value k-point, away from Γ, VASP relaxed six defect structures with PBEsol, and then, with r²SCAN, the best at each charge that the defect held. A relaxation stops, often at its first step in the second functional, once it is predicted to gain under 4 meV more in the first or 8 meV in the second, and that gain is counted. One that runs out of steps may have up to 50 meV left. The size correction (after Kumagai and Oba) uses a static permittivity of 6.9, from our DFT code's perturbation theory with r²SCAN. That functional gives this crystal a direct gap of only 0.24 eV, so the permittivity is a rough one, from a coarse k-mesh that avoids the points of high symmetry.", "Aligned by the mean electrostatic potential, HSE06's valence-band top lies 0.60 eV below r²SCAN's, and its conduction-band bottom 0.30 eV above r²SCAN's, whose gap is 0.24 eV with the supercell's settings. Unless it is said below, a deep level stays put while those edges move, so its depth changes by that edge's shift.", "The defect is neutral at every Fermi level, with no level in the gap.", "At a charge of 0, its 4 nearest Ag (at first 2.06 Å away) move about 0.35 Å inwards.", "By these energies the crystal can't form from O₂ at 1000 K and 1 bar (−1.10 eV for O), so the growth that needs the least of that gas is taken, whether or not it is the best.", "No run was made at a negative charge, since the search stops where PBEsol shows no level of the defect's own for more electrons, so such a state isn't ruled out."]}, "run_times": {"this_property": ["Our DFT code, r²SCAN single point (6 atoms, 5×5×5 k-mesh): 7 s on 4 vCPUs (Intel Xeon).", "Our DFT code, HSE06 single point (6 atoms, 128 k-points): 10 s on 16 vCPUs (AMD EPYC).", "Our DFT code, r²SCAN single point with band energies (6 atoms, 256 k-points, bands at 4 k-points): 9 s on 4 vCPUs (Intel Xeon).", "Our DFT code, r²SCAN DFPT permittivity and Born charges with their ground state (6 atoms, 5×5×5 k-mesh): 2.3 min on 4 vCPUs (Intel Xeon).", "Our DFT code, r²SCAN DFPT Γ-point phonons with their ground state (6 atoms, 5×5×5 k-mesh): 10 min on 4 vCPUs (Intel Xeon).", "pydefect, finite-size charge corrections, 3 runs: 2 to 3 s each on 4 vCPUs (AMD EPYC), summing to 7 s.", "Its runs, timed or not, include those on the perfect crystal, and any on an element, but not those behind its hull of competing phases."]}}